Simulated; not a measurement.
{"formula": "Rb2GeTeSeS", "space_group": "C2/m", "property": "electric field gradients and quadrupole couplings", "method": {"name": "r²SCAN+rVV10", "program": "dft", "known_error": "In our tests on 74 crystals, 83 quadrupole couplings of various elements lay typically 10% from the measured ones, and within 25% four times in five, though small ones can be far off."}, "notes": ["The gradients are for atoms at rest. Vzz is the tensor's principal value of largest size. A coupling is the size of eQVzz/h, for the isotope's tabulated quadrupole moment Q (Stone, IAEA, INDC(NDS)-0833, 2021). A site's number counts its element's sites in the structure's order.", "Spin–orbit coupling is left out, which can move the gradients at and beside Te. In our tests it moved some heavy elements' by next to nothing, and Bi's in Bi₂Se₃ by over half.", "The remaining notes are on the crystal's structure and ground state.", "The gap in r²SCAN+rVV10 is typically 20 to 30% too narrow, by our tests."], "caution": "Some of these results are doubtful; see the notes after them.", "structure": {"cell": {"a": 13.992, "b": 7.15, "c": 10.221, "beta": 125.81}, "sites": [["Rb", "4i", 0.0778, 0, 0.3575], ["Rb", "4i", 0.2715, 0, 0.1523], ["Ge", "4i", 0.3866, 0, 0.8211], ["Te", "4i", 0.4035, 0, 0.5887], ["Se", "4i", 0.2031, 0, 0.7689], ["S", "4g", 0, 0.263, 0]], "relaxed_in": "r²SCAN+rVV10", "starting_structure": "a calculated one from the Open Quantum Materials Database"}, "values": {"sites": {"Rb1": {"Vzz_1e21_V_per_m2": 3.26, "asymmetry": 0.97, "Vzz_axis": "at 45° to its shortest bond (to Se)", "isotope": "87Rb", "quadrupole_coupling_size_MHz": 10.5, "highest_NQR_line_MHz": 6.02}, "Rb2": {"Vzz_1e21_V_per_m2": 2.43, "asymmetry": 0.18, "Vzz_axis": "at 58° to its shortest bond (to Se)", "isotope": "87Rb", "quadrupole_coupling_size_MHz": 7.85, "highest_NQR_line_MHz": 3.94}, "Ge": {"Vzz_1e21_V_per_m2": -8.0, "asymmetry": 0.76, "isotope": "73Ge", "quadrupole_coupling_size_MHz": 37.9, "highest_NQR_line_MHz": 6.02}, "Te": {"Vzz_1e21_V_per_m2": 68.1, "asymmetry": 0.01}, "Se": {"Vzz_1e21_V_per_m2": 38.3, "asymmetry": 0.12}, "S": {"Vzz_1e21_V_per_m2": -15.0, "asymmetry": 0.43, "isotope": "33S", "quadrupole_coupling_size_MHz": 25.1, "highest_NQR_line_MHz": 12.9}}}, "ground_state": {"method": "r²SCAN+rVV10", "program": "dft", "energy_above_hull_meV_per_atom": 8, "magnetic_order": "none"}, "notes_on_the_results": {"notes": ["Where the asymmetry is near 1, Vzz's sign and axis say little.", "The remaining notes are on the crystal's structure and ground state.", "The crystal's relaxation began in space group P-1 with 12 atoms in the primitive cell, and ended within 0.03 Å of the higher symmetry of space group C2/m."]}, "run_times": {"this_property": ["r²SCAN+rVV10 single point with electric field gradients (12 atoms, 120 k-points): 13 s on 16 vCPUs (Intel Xeon)."]}}